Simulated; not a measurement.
{"formula": "Mg2In2Bi3", "space_group": "P-1", "property": "orbital make-up of the electronic states", "method": {"name": "r²SCAN+rVV10, with Löwdin's projections of the states", "program": "our DFT code", "known_error": "In our tests on 61 crystals, our DFT code and VASP agreed within 0.05 eV on a centre and 1 point on a share nine times in ten, but another choice of orbitals often changes a share by 10 to 60% of itself, and typically moves a centre by 0.1 eV, or by 0.3 for an early metal's d and 0.7 for a metal's p."}, "notes": ["Our DFT code projects the states on free atoms' orbitals, made orthogonal by Löwdin's method, and our own script averages over energy, so counts and shares are approximate.", "A shell's centre is the mean energy of the middle 80% of its filled states, over all its element's atoms, and its marks are the means around their 10% and 90% points. Its count includes its share of the bonds, so a formally empty shell has one too.", "Energies are from the Fermi level, and states are counted down to −17 eV. A shell may have gaps between its marks, so its centre is a mean and needn't be a level. Weight in a distant band can pull a mark far out, and the centre too.", "Densities of states are of both spins, and are converged to about 5%, except beside narrow peaks and in dips. Those at the Fermi level are averaged over about 0.1 eV, so beside a steep edge they take in its tail.", "The rest of the states lies in shells that aren't named, such as most elements' outer s, or in no orbital, as between the atoms. Most metals' empty p shells aren't projected on, so their neighbours' counts and shares take in part of that weight.", "These states are calculated without spin–orbit coupling, which would split Bi 6p and In 5p."], "values": {"filled_shells": {"In 5s": {"electrons_per_atom": 1.4, "centre_eV": -4.92, "lower_mark_eV": -7.7, "upper_mark_eV": -1.1}, "In 5p": {"electrons_per_atom": 1.8, "centre_eV": null, "lower_mark_eV": null, "upper_mark_eV": -0.8}, "Bi 6s": {"electrons_per_atom": 1.8, "centre_eV": -10.98, "lower_mark_eV": -11.9, "upper_mark_eV": -6.7}, "Bi 6p": {"electrons_per_atom": 3.8, "centre_eV": -2.59, "lower_mark_eV": -5.4, "upper_mark_eV": -0.7}}, "states_at_the_fermi_level_per_eV_per_atom": 0.27, "mean_states_per_eV_per_atom_in_ranges_from_the_fermi_level": {"−1.5 to 0 eV": 0.47, "−0.3 to 0 eV": 0.3, "0 to 0.3 eV": 0.26, "0 to 1.5 eV": 0.35}, "shares_at_the_fermi_level_percent": {"Bi 6p": 51, "In 5p": 19, "In 5s": 16, "Bi 6s": 4, "the rest": 10}, "states_at_the_fermi_level_per_eV_per_atom_of_its_element": {"In 5s": 0.15, "In 5p": 0.18, "Bi 6s": 0.023, "Bi 6p": 0.32}}, "structure": {"cell": {"a": 4.682, "b": 6.719, "c": 6.858, "alpha": 96.52, "beta": 106.7, "gamma": 95.13}, "sites": [["Mg", "2i", 0.3741, 0.0465, 0.7174], ["In", "2i", 0.4659, 0.408, 0.181], ["Bi", "1a", 0, 0, 0], ["Bi", "2i", 0.1358, 0.6961, 0.387]], "relaxed_in": "r²SCAN+rVV10", "starting_structure": "a calculated one from the Alexandria database"}, "ground_state": {"method": "r²SCAN+rVV10", "program": "our DFT code", "energy_above_hull_meV_per_atom": 88, "magnetic_order": "none"}, "notes_on_the_results": {"notes": ["Part of In 5p lies far down, among the s bands, which pull its lower mark down to −10.7 eV, and can pull its centre too, which comes out at −3.52 eV, so neither is given as a value.", "Within 1.5 eV of the Fermi level the density of states, per eV and atom and averaged over about 0.1 eV, is highest (0.59) at −1.00 eV. Within 1.5 eV of the Fermi level it is lowest (0.26) at +0.10 eV."]}, "run_times": {"this_property": ["Our DFT code, r²SCAN+rVV10 single point with density of states (7 atoms, 288 k-points, 1,500-point k-mesh for the density of states): 47 s on 16 vCPUs (AMD EPYC)."]}}